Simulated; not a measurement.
{"formula": "ZrSi2O6", "space_group": "C2/c", "property": "point defect", "of": {"defect": "O vacancy", "site": ["O", "8f", 0.1442, 0.4998, 0.9595]}, "method": {"name": "DD-RSH-CAM supercell at one k-point, with the atoms held where r²SCAN left them after a search in PBEsol, and corrected for its size", "program": "VASP 6.6.1, with our DFT code for the band gap and the permittivities, and pydefect 0.10.1 for the correction", "known_error": "Seven anion vacancies' levels were 0.2 eV from measured ones on average."}, "notes": ["A charge more negative than −2 would be unusual for this defect, and isn't counted.", "Only the nearest neighbours are listed, so longer bonds may be left out.", "The remaining notes are on the crystal's structure and ground state.", "The gap in r²SCAN is typically 20 to 30% too narrow, by our tests."], "caution": "Some of these results are doubtful; see the notes after them.", "values": {"host_band_gap_eV": 9.17, "stable_charges": [2, 0, -1], "further_charges_may_be_stable": true, "transition_levels": [{"charges": "+2/0", "above_valence_band_eV": 5.59, "below_conduction_band_eV": 3.58}, {"charges": "0/-1", "above_valence_band_eV": 8.06, "below_conduction_band_eV": 1.12}]}, "structure": {"cell": {"a": 9.901, "b": 9.202, "c": 5.373, "beta": 109.2}, "sites": [["Zr", "4e", 0, 0.1175, 0.25], ["Si", "8f", 0.2011, 0.4208, 0.2432], ["O", "8f", 0.1228, 0.0643, 0.6418], ["O", "8f", 0.1447, 0.2553, 0.2124], ["O", "8f", 0.1442, 0.4998, 0.9595]], "relaxed_in": "r²SCAN", "starting_structure": "a calculated one from the Alexandria database"}, "ground_state": {"method": "r²SCAN", "program": "our DFT code", "energy_above_hull_meV_per_atom": 58, "magnetic_order": "none"}, "notes_on_the_results": {"notes": ["Charges from +2 to −4 were calculated, in a supercell of 72 atoms whose images lie 9.9 Å apart. There, at one mean-value k-point, away from Γ, VASP relaxed 22 defect structures with PBEsol, and then, with r²SCAN, the best at each charge that the defect held. A relaxation stops, often at its first step in the second functional, once it is predicted to gain under 4 meV more in the first or 8 meV in the second, and that gain is counted. One that runs out of steps may have up to 50 meV left. The size correction (after Kumagai and Oba) uses a static permittivity of 6.6 to 8.1 by axis. Of three sites it is on the one that is lowest at a charge of +2, by 0.72 and 1.21 eV in PBEsol. Its other charges were started only there, and on another site its levels may differ.", "VASP then ran DD-RSH-CAM on seven of the defect's structures and on the perfect cell, with the atoms held. Those are the states that were stable in r²SCAN or might become so, and the hybrid hasn't tested any other charge. The valence-band top is the perfect cell's highest level, moved by r²SCAN's step from its k-point to the true top, and the gap of 9.2 eV is DD-RSH-CAM's by our DFT code. DD-RSH-CAM's share of exact exchange falls from 100% at short range to 34% at long range, which is the inverse of the crystal's electronic permittivity, and is half way between at 0.3 Å. Where a band edge is made of d levels whose shell isn't full, DD-RSH-CAM's gap can be far too wide: by 1 to 3 eV in the monoxides from MnO to NiO (Liu et al., 2020, J. Phys.: Condens. Matter 32, 015502). In our tests it is 0.7 eV too wide in TiO₂, whose shell is empty, and in LiCoO₂, whose cobalt has no moment, it is 6.5 eV where HSE06 gives 4.2.", "The study in r²SCAN has these doubts. At a charge of −3, but for the move of the conduction-band bottom to HSE06's, electrons are bound hardly more deeply than in the perfect crystal, if at all, and may lie on the host. So that charge isn't counted. Whether a charge more negative than −1 is stable isn't known, since that turns on an energy that this method can't give. The hybrid ran only on its structures, so a level beside a charge of −3 isn't settled here either.", "As the Fermi level rises through the gap, the defect's charge seems to go from +2 to 0, then −1, then −3, then −4. (+2/0) lies 5.59 eV above the valence-band top and 3.58 eV below the conduction-band bottom. It takes more than one electron at once (negative U), and there the charge +1 lies 1.12 eV higher. (0/−1) lies 8.06 eV above the valence-band top and 1.12 eV below the conduction-band bottom. (−1/−3) isn't settled: at a charge of −2, a further hole may well be held like the one before it, but this method can't show by how much. Whatever that state's energy, the charges −1 and −3 cross 8.39 eV above the valence-band top and 0.78 eV below the conduction-band bottom. The charge of −1 may not be stable at all, since the state at a charge of −2 may lie lower. (−3/−4) isn't settled, and came out 8.57 eV above the valence-band top and 0.61 eV below the conduction-band bottom.", "Counting from the valence-band top, the study from r²SCAN's energies, in HSE06's gap of 6.8 eV, has (+2/0) at 3.84 eV; (0/−1) at 6.25 eV; (−1/−3) unsettled at 6.62 eV. That puts (+2/0) 2.95 eV and (0/−1) 0.54 eV below HSE06's conduction-band bottom. Not all of that study's levels are settled.", "At a charge of +2, one Si atom nearby moves 1.3 Å away from the site, and then has 4 O at 1.59 to 1.76 Å, while one other Si atom moves 0.9 Å away from the site. At a charge of 0, its 2 nearest Si (at first 1.62 Å away) move about 0.25 Å inwards. At a charge of −1, with one unpaired electron and 90% of the atoms' spin on two Zr, its 2 nearest Si (at first 1.62 Å away) move about 0.25 Å inwards. At a charge of −3, with one unpaired electron and 89% of the atoms' spin on two Zr, its 2 nearest Si (at first 1.62 Å away) move about 0.25 Å inwards. At a charge of −4, its 2 nearest Si (at first 1.62 Å away) move about 0.25 Å inwards.", "At a charge of −3, DD-RSH-CAM leaves a force of 1.0 eV/Å, net of any in the perfect cell, on an atom, so that state might gain up to some tenths of an eV by relaxing.", "At a charge of −3 or −4 the defect has more electrons than its kind usually holds. The extra electrons may be trapped on the host's atoms beside it, and no run shows whether they would be lower if trapped far away.", "In the study in r²SCAN, the last electron at a charge of −1 is bound hardly more deeply, if at all, than one that traps itself in the perfect crystal, which gains 0.96 eV with its self-interaction avoided. So it may belong or pass to the host, and that charge may not be stable."]}, "run_times": {"this_property": ["Our DFT code, r²SCAN DFPT permittivity and Born charges with their ground state (18 atoms, 45 k-points, further k-points of its own for the field's response): 13 s on 4 vCPUs (AMD EPYC 9R45).", "Our DFT code, RPA@r²SCAN dielectric matrix at one q-point with its ground state (18 atoms, 2 k-points, 964 empty bands, 150 eV screening cutoff): 22 s on 16 vCPUs (Intel Xeon).", "Our DFT code, DD-RSH-CAM single point (18 atoms, 24 k-points): 52 s on 16 vCPUs (AMD EPYC).", "Our DFT code, DD-RSH-CAM's screened stand-in single point with band energies (18 atoms, 24 k-points, bands at 3 k-points): 79 s on 16 vCPUs (Intel Xeon).", "Our DFT code, r²SCAN single point (18 atoms, 45 k-points): 8 s on 4 vCPUs (Intel Xeon 6975P-C).", "Our DFT code, HSE06 single point with band energies (18 atoms, 24 k-points, bands at 3 k-points): 52 s on 16 vCPUs (Intel Xeon).", "Our DFT code, r²SCAN single point with band energies (18 atoms, 90 k-points, bands at 4 k-points): 53 s on 4 vCPUs (AMD EPYC 7R43).", "Our DFT code, r²SCAN DFPT Γ-point phonons, permittivity and Born charges with their ground state (18 atoms, 45 k-points, further k-points of its own for the field's response): 26 s on 16 vCPUs (AMD EPYC).", "pydefect, finite-size charge corrections, 35 runs: 1 to 3 s each on 4 vCPUs, summing to 71 s.", "Its runs, timed or not, include those on the perfect crystal, and the semilocal search for the defect's structures."]}}